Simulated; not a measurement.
{"conductor": "HfN (rock salt)", "space_group": "Fm-3m (225)", "shape": "a free-standing (100) film", "atoms_in_the_bare_cut's_repeat": "Hf8N8", "nominal_thickness_nm_at_r²SCAN's_lattice": 1.8, "series": ["The (100) films of HfN (rock salt)", "Conductors' bare films of about 1.8 nm in thickness"], "about": "The ballistic conductance counts the channels that are open along the current, with the atoms at rest. It's the most that this perfect periodic structure could pass, with ideal contacts, and isn't a resistivity: a real line conducts far less once it's longer than a mean free path, and roughness can scatter its surface's states most.", "method": "Plane-wave PAW DFT in VASP, in r²SCAN, PBEsol, RPBE and PBEsol+SOC, at 450 eV, with the datasets N and Hf_pv, about 15 Å of vacuum and no dipole correction. The structure is r²SCAN's, and in PBEsol and RPBE it's scaled evenly to that method's own bulk volume, without being relaxed again. PBEsol+SOC adds spin–orbit coupling to PBEsol's converged potential, without further self-consistency. The self-consistent run, which gives the work function, has a Gaussian smearing of 0.06 eV, and k-points that span 60 Å or more. In its fixed potential we took the bands and their slopes at 888 k-points in r²SCAN, on a mesh that is 3 times as fine near the Fermi level. Our own script then continued each level linearly across its cell of that mesh, found the chemical potential at 300 K, and averaged the number of open channels over the electrons' energies. The bulk's values are calculated likewise, along the same direction. The nominal thickness is that of a layer that holds the conductor's atoms at the bulk's mean volume for an atom. The excess energy is at 0 K, over as much of the bulk crystal as its atoms make. 1 fΩ m² is 10⁻¹⁵ Ω m², and one quantum is 77.5 µS.", "structure_found_by": "It's a flat cut through the crystal. It keeps r²SCAN's bulk lattice along its plane, in the shortest repeat. PBEsol relaxed all its atoms, both as cut and from a shaken start with no symmetry. The shaken one ended no lower, to within 6 meV, so r²SCAN then relaxed the other. Longer repeats and other packings weren't searched, so it needn't be the lowest form, and a real film might reconstruct or break up. r²SCAN's relaxation has 0.1 eV of smearing, and k-points that span 40 Å or more. With those it also tried a start with parallel moments and one with mixed signs. No moment of 0.1 μB stayed that lowers the cell by 3 meV, so the final runs start with no spin.", "tests": "Our sums gave free electrons' exact conductance within 1% in one, two and three dimensions, but they can miscount at a node or a small gap, usually upwards, unless the mesh there is very fine. Several metals' bulk conductances are within about 1% of those that a second code, our DFT code, gave by another method, and CoSi's and CuAl2's within 3%. A finer mesh moved most tested bulks' by at most about 1%. In seven films, of Cu, Ru, Mo, NiAl, MoP, CoSi and NbAs, a cutoff of 600 eV, 5 Å more vacuum, denser k-points or a finer mesh for the bands moved r²SCAN's conductance by at most 1.1%, its excess energy by 0.4% and its work function by 0.03 eV (0.7%). ", "lab_check": "The conductance hasn't been checked against measurements. The work functions missed our check, on 24 clean faces of ten elements, in films of 1.5 nm or more, against Derry, Kern and Worth's recommended values (as arXiv:1902.07811 quotes them). On average r²SCAN's were 0.28 eV (5.9%) off, PBEsol's 0.20 eV (4.2%) and RPBE's 0.41 eV (8.7%), mostly too low, where our mark was 5%. Their changes between faces were 38 to 43% off, against a mark of 35%, though about 89% had the right sign.", "results": {"r²SCAN": {"ballistic_conductance_along": {"[011]": {"in_quanta_of_2e2_over_h_per_nm_of_width": 22.2, "per_area_of_the_cross_section_per_fOhm_m2": 0.953, "the_bulk's_per_fOhm_m2": 1.15, "over_the_bulk's": 0.825, "quanta_with_the_chemical_potential_shifted_by_eV": {"-0.2": 22.4, "-0.1": 22.5, "+0.1": 22.4, "+0.2": 23.2}, "conductivity_over_the_bulk's_if_all_states_had_one_lifetime": 0.736}, "[001]": {"in_quanta_of_2e2_over_h_per_nm_of_width": 20.6, "per_area_of_the_cross_section_per_fOhm_m2": 0.886, "the_bulk's_per_fOhm_m2": 1.07, "over_the_bulk's": 0.828, "quanta_with_the_chemical_potential_shifted_by_eV": {"-0.2": 20.9, "-0.1": 20.9, "+0.1": 20.8, "+0.2": 21.3}, "conductivity_over_the_bulk's_if_all_states_had_one_lifetime": 0.736}}, "density_of_states_at_the_chemical_potential_per_eV_and_atom_of_the_conductor": 0.268, "the_bulk's_density_of_states": 0.293, "work_function_eV": 2.1, "excess_energy_eV_per_atom": 0.13, "excess_energy_per_nominal_surface_J_m2": 1.65}, "PBEsol": {"lengths_scaled_by": 0.9955, "ballistic_conductance_along": {"[011]": {"in_quanta_of_2e2_over_h_per_nm_of_width": 23.1, "per_area_of_the_cross_section_per_fOhm_m2": 0.996, "the_bulk's_per_fOhm_m2": 1.17, "over_the_bulk's": 0.852, "quanta_with_the_chemical_potential_shifted_by_eV": {"-0.2": 23.0, "-0.1": 22.9, "+0.1": 23.1, "+0.2": 23.7}, "conductivity_over_the_bulk's_if_all_states_had_one_lifetime": 0.758}, "[001]": {"in_quanta_of_2e2_over_h_per_nm_of_width": 21.3, "per_area_of_the_cross_section_per_fOhm_m2": 0.919, "the_bulk's_per_fOhm_m2": 1.08, "over_the_bulk's": 0.853, "quanta_with_the_chemical_potential_shifted_by_eV": {"-0.2": 21.3, "-0.1": 21.1, "+0.1": 21.4, "+0.2": 21.7}, "conductivity_over_the_bulk's_if_all_states_had_one_lifetime": 0.758}}, "density_of_states_at_the_chemical_potential_per_eV_and_atom_of_the_conductor": 0.28, "the_bulk's_density_of_states": 0.297, "work_function_eV": 2.33, "excess_energy_eV_per_atom": 0.134, "excess_energy_per_nominal_surface_J_m2": 1.71}, "RPBE": {"lengths_scaled_by": 1.0108, "ballistic_conductance_along": {"[011]": {"in_quanta_of_2e2_over_h_per_nm_of_width": 22.4, "per_area_of_the_cross_section_per_fOhm_m2": 0.951, "the_bulk's_per_fOhm_m2": 1.13, "over_the_bulk's": 0.841, "quanta_with_the_chemical_potential_shifted_by_eV": {"-0.2": 22.2, "-0.1": 22.3, "+0.1": 22.6, "+0.2": 23.4}, "conductivity_over_the_bulk's_if_all_states_had_one_lifetime": 0.753}, "[001]": {"in_quanta_of_2e2_over_h_per_nm_of_width": 20.7, "per_area_of_the_cross_section_per_fOhm_m2": 0.879, "the_bulk's_per_fOhm_m2": 1.04, "over_the_bulk's": 0.843, "quanta_with_the_chemical_potential_shifted_by_eV": {"-0.2": 20.6, "-0.1": 20.6, "+0.1": 20.8, "+0.2": 21.4}, "conductivity_over_the_bulk's_if_all_states_had_one_lifetime": 0.753}}, "density_of_states_at_the_chemical_potential_per_eV_and_atom_of_the_conductor": 0.293, "the_bulk's_density_of_states": 0.315, "work_function_eV": 2.09, "excess_energy_eV_per_atom": 0.101, "excess_energy_per_nominal_surface_J_m2": 1.25}, "PBEsol+SOC": {"lengths_scaled_by": 0.9955, "ballistic_conductance_along": {"[011]": {"in_quanta_of_2e2_over_h_per_nm_of_width": 22.5, "per_area_of_the_cross_section_per_fOhm_m2": 0.974, "the_bulk's_per_fOhm_m2": 1.15, "over_the_bulk's": 0.849, "quanta_with_the_chemical_potential_shifted_by_eV": {"-0.2": 22.3, "-0.1": 22.3, "+0.1": 22.4, "+0.2": 22.9}, "conductivity_over_the_bulk's_if_all_states_had_one_lifetime": 0.754}, "[001]": {"in_quanta_of_2e2_over_h_per_nm_of_width": 20.9, "per_area_of_the_cross_section_per_fOhm_m2": 0.901, "the_bulk's_per_fOhm_m2": 1.05, "over_the_bulk's": 0.859, "quanta_with_the_chemical_potential_shifted_by_eV": {"-0.2": 20.7, "-0.1": 20.6, "+0.1": 20.8, "+0.2": 21.2}, "conductivity_over_the_bulk's_if_all_states_had_one_lifetime": 0.754}}, "density_of_states_at_the_chemical_potential_per_eV_and_atom_of_the_conductor": 0.292, "the_bulk's_density_of_states": 0.295}}, "agreement_on_the_conductance_per_area": {"[011]": {"range_across_methods_as_percent_of_their_mean": 5, "it_is": "below the bulk's in every method"}, "[001]": {"range_across_methods_as_percent_of_their_mean": 5, "it_is": "below the bulk's in every method"}}, "inside_the_film": {"about": "In r²SCAN. The shares of the conductance along [011] weigh each state by its projections on the atoms' spheres, which favour d orbitals.", "layers": 8, "spacings_of_the_top_layers_in_the_bulk_and_here_A": [[2.253, 2.237], [2.253, 2.258], [2.253, 2.249]], "percent_of_the_conductance_by_layer_from_the_top": [["HfN", 11.7], ["HfN", 14.2], ["HfN", 11.5], ["HfN", 12.5], ["HfN", 12.5], ["HfN", 11.5], ["HfN", 14.2], ["HfN", 11.7]]}, "structure_in_r²SCAN": {"repeat_A": [[3.1866, 0.0, 0.0], [0.0, 3.1866, 0.0]], "currents'_directions": {"[011]": [1.0, 0.0, 0.0], "[001]": [0.707, 0.707, 0.0]}, "atoms_A": [["N", 0.0, 0.0, 7.423], ["Hf", 1.593, 1.593, 7.622], ["N", 1.593, 1.593, 9.754], ["Hf", 0.0, 0.0, 9.766], ["N", 0.0, 0.0, 12.046], ["Hf", 1.593, 1.593, 11.99], ["N", 1.593, 1.593, 14.228], ["Hf", 0.0, 0.0, 14.305], ["N", 0.0, 0.0, 16.572], ["Hf", 1.593, 1.593, 16.495], ["N", 1.593, 1.593, 18.754], ["Hf", 0.0, 0.0, 18.81], ["N", 0.0, 0.0, 21.046], ["Hf", 1.593, 1.593, 21.034], ["N", 1.593, 1.593, 23.377], ["Hf", 0.0, 0.0, 23.178]]}, "run_times": ["r²SCAN relaxation of a bulk crystal, in VASP, 2 runs (2 atoms): 39 to 47 s each on 16 vCPUs (AMD EPYC, Intel Xeon).", "r²SCAN bands of a bulk crystal, in VASP (2 atoms): 215 s on 16 vCPUs (AMD EPYC).", "PBEsol relaxation of a bulk crystal, in VASP, 2 runs (2 atoms): 14 to 15 s each on 16 vCPUs (AMD EPYC, Intel Xeon).", "PBEsol bands of a bulk crystal, in VASP (2 atoms): 119 s on 16 vCPUs (AMD EPYC).", "RPBE relaxation of a bulk crystal, in VASP, 2 runs (2 atoms): 7 to 13 s each on 16 vCPUs (AMD EPYC).", "RPBE bands of a bulk crystal, in VASP (2 atoms): 96 s on 16 vCPUs (Intel Xeon).", "PBEsol bands with spin–orbit coupling of a bulk crystal, in VASP (2 atoms): 427 s on 16 vCPUs (Intel Xeon).", "PBEsol relaxation of a film, in VASP, 2 runs (16 atoms): 335 to 1,510 s each on 16 vCPUs (AMD EPYC).", "r²SCAN relaxation of a film, in VASP (16 atoms): 1,051 s on 16 vCPUs (AMD EPYC).", "r²SCAN single point of a film, in VASP, 2 runs (16 atoms): 914 to 957 s each on 16 vCPUs (AMD EPYC, Intel Xeon).", "r²SCAN bands of a film, in VASP (16 atoms): 5,434 s on 16 vCPUs (Intel Xeon).", "r²SCAN single point of a bulk crystal, in VASP (2 atoms): 93 s on 16 vCPUs (AMD EPYC).", "PBEsol bands of a film, in VASP (16 atoms): 3,010 s on 16 vCPUs (AMD EPYC).", "PBEsol single point of a bulk crystal, in VASP (2 atoms): 36 s on 16 vCPUs (AMD EPYC).", "RPBE bands of a film, in VASP (16 atoms): 2,253 s on 16 vCPUs (Intel Xeon).", "RPBE single point of a bulk crystal, in VASP (2 atoms): 34 s on 16 vCPUs (Intel Xeon).", "PBEsol bands with spin–orbit coupling of a film, in VASP (16 atoms): 14,805 s on 16 vCPUs (AMD EPYC)."]}